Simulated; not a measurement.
{"material": "amorphous SiO₂/largely crystalline HfO₂ with an oxide layer of 50% Dy and 50% Sm", "family": "dipole layers between amorphous silica and largely crystalline hafnia", "design": {"dopant": "Dy", "codopant": "Sm", "share": 50}, "added_cations_1e14_per_cm2": {"Dy": 3.63, "Sm": 3.63}, "method": "Learned potentials made this structure. NEP89 quenched the two films, and PET-MAD relaxed them, and then, with every mass set to 25 u, melted the middle of the stack at 5000 K, held it at 3200 K for 4.5 ps, cooled it to 1400 K in 9 ps and then to 100 K, and relaxed it. r²SCAN in our DFT code at 500 eV (PAW, Γ point, dipole correction) then relaxed it for up to 12 steps, towards 0.12 eV/Å. Atoms tagged 0 stayed where the potentials put them, and those tagged 2 moved as one body. The undoped stacks' and crystalline oxides' values were calculated beforehand in our DFT code, with the same PAW files. A threshold shift is the vacuum step of a blank, which is the same stack with a layer of HfO₂, less this stack's. The learned potential is poor for open 4f shells, so it melted Y in place of Dy, and only the DFT relaxation tells the two apart. There Dy is trivalent, with its 4f electrons held in the core, so their levels are left out of the gap. The learned potential is poor for open 4f shells, so it melted Y in place of Sm, and only the DFT relaxation tells the two apart. There Sm is trivalent, with its 4f electrons held in the core, so their levels are left out of the gap.", "check_against_measurements": "This method missed its check: for six elements, differences between mean shifts were 0.32 V off, where 0.25 was allowed and predicting no change gives 0.44. That supports a large change's direction, and not its size. The other quantities are unchecked. Measured with Dy alone, in other stacks: about −0.25 V from a 1 nm cap, of which an unknown share reached the interface (Van Elshocht et al., Journal of Vacuum Science and Technology B 27, 209, 2009). No measured shift was compared for Sm.", "limits": "There is no silicon channel, gate metal or fixed charge, and the layer was put at the interface by hand. The potentials have no explicit long-range electrostatics. PET-MAD's energies favour large dipoles more than r²SCAN's do, so it probably exaggerates differences between layers. The slab's free faces can set its gap. The melt's height is fixed by an assumed volume for each oxide, which the added thickness mostly repeats.", "note": "This is one small glass. Its step scatters from glass to glass by 0.6 to 1.2 V, depending on the layer, so only the mean of many is a prediction. A state's shares are as our DFT code divides it among the atoms, and another division would give other shares.", "caution": "Some of these results are doubtful; see the notes after them.", "zero_of_the_shifts": "The blank only adds HfO₂ to HfO₂, which should shift nothing, yet its vacuum step lies 0.26 ± 0.05 V from that of the stack with no layer, for an unknown cause. So the zero of these shifts is unsure by about that much, and those from the blank were mostly more negative than the measured ones.", "threshold_shift_of_all_cells_V": {"mean": -0.524, "standard_error": 0.077, "cells": 128, "mean_from_the_stack_with_no_layer": -0.259}, "r2SCAN": {"vacuum_step_hafnia_less_silica_eV": -2.476, "slab_gap_eV": 3.617, "highest_filled_state_shares": {"O": 0.96, "Si": 0.04, "Hf": 0.0, "Sm": 0.0, "Dy": 0.0}, "lowest_empty_state_shares": {"O": 0.39, "Si": 0.0, "Hf": 0.6, "Sm": 0.0, "Dy": 0.0}, "threshold_shift_V": 0.796, "largest_force_left_eV_per_angstrom": 0.419, "dopants": {"Dy": {"effective_coordination_number": 5.18, "oxygen_bond_angstrom": 2.257, "share_of_its_oxygens_on_Si": 0.77, "share_of_its_oxygens_on_Hf": 0.36}, "Sm": {"effective_coordination_number": 4.99, "oxygen_bond_angstrom": 2.315, "share_of_its_oxygens_on_Si": 0.61, "share_of_its_oxygens_on_Hf": 0.44}}, "Si_O_Si_bridges": 38, "oxygens_on_one_Si": 20, "O_O_bonds": 0}, "structure_from_the_learned_potentials": {"cell_angstrom": [10.5, 10.5, 30.0], "elements": "O O Si O O Si O Si Si O O O Si O O O O O O O O O O Si O O O O O Si Si O Si Si O O O O Si O O O O Si Si O Si Si Si O O Si Si O Si O O O Si O O O Si O Si O O Si O O O Si O O Hf O O O Hf O Hf O O O O O O Hf O O Hf O O O O O Hf O Hf O Hf O Hf O Hf Hf O Hf Hf Hf O Hf O O Hf O O Hf O Hf O Hf O O O O O O O O Hf Hf O Hf O O O O Hf O Hf O O O Sm O Sm O Sm Dy Dy Dy O O Dy O O O Sm O O O O O", "tags": "10111001000001111011110001100110010111100010001010000010110100100001101012122121121112211211112112221122221222212121212211221221111211122221121211111111111111111111", "positions_angstrom": [[8.735, 5.243, 13.022], [4.267, 9.809, 9.071], [1.842, 2.654, 10.74], [10.492, 1.424, 15.168], [0.728, 9.429, 14.554], [1.011, 0.326, 7.024], [6.202, 9.382, 7.151], [4.177, 4.293, 14.957], [4.406, 6.244, 7.493], [1.91, 1.123, 5.922], [3.037, 5.492, 7.883], [6.726, 3.792, 5.463], [10.164, 8.204, 6.911], [1.289, 6.858, 10.177], [9.84, 0.228, 12.854], [2.696, 3.117, 12.092], [7.066, 2.148, 12.47], [7.624, 4.59, 7.881], [9.54, 7.644, 13.286], [5.262, 4.344, 13.818], [3.861, 7.452, 11.066], [0.363, 2.318, 11.196], [8.337, 10.475, 8.141], [10.288, 6.881, 9.453], [7.386, 8.302, 9.19], [1.926, 3.849, 9.637], [6.331, 10.16, 11.854], [5.408, 3.419, 7.745], [9.9, 5.67, 8.447], [2.753, 10.361, 9.601], [9.07, 1.825, 15.932], [10.489, 1.35, 7.729], [3.357, 1.663, 6.449], [2.298, 7.766, 11.094], [8.288, 2.269, 6.81], [2.504, 7.2, 16.897], [2.141, 9.352, 10.688], [3.136, 5.527, 14.987], [8.676, 6.691, 12.22], [9.252, 4.658, 5.959], [2.946, 2.609, 7.73], [0.332, 9.541, 6.298], [1.651, 7.73, 12.638], [2.288, 4.052, 8.059], [7.985, 3.82, 6.491], [8.599, 2.178, 9.445], [6.086, 0.879, 12.876], [4.647, 9.438, 7.53], [0.579, 7.948, 13.787], [0.233, 6.815, 6.276], [1.908, 10.267, 8.248], [6.268, 4.406, 8.734], [8.918, 1.454, 8.048], [4.84, 5.424, 6.127], [3.123, 2.095, 13.258], [10.433, 8.205, 8.525], [5.549, 5.884, 18.614], [6.41, 4.047, 10.268], [7.622, 9.087, 7.805], [9.314, 6.789, 10.748], [4.16, 0.255, 6.677], [5.475, 5.844, 8.701], [0.486, 0.452, 13.89], [4.175, 7.852, 7.283], [10.364, 5.351, 6.915], [8.543, 8.26, 6.752], [1.026, 4.237, 7.058], [2.067, 5.723, 16.224], [7.081, 6.919, 12.087], [4.233, 2.712, 5.533], [3.231, 2.897, 14.734], [5.255, 3.833, 6.148], [0.73, 2.622, 18.902], [6.739, 0.747, 24.476], [6.763, 2.336, 20.306], [6.742, 4.247, 24.486], [1.488, 0.745, 24.477], [0.03, 9.889, 18.636], [2.784, 9.488, 24.108], [2.505, 9.046, 18.618], [6.539, 5.991, 20.465], [9.509, 2.495, 22.717], [5.568, 0.792, 20.88], [2.71, 0.642, 20.163], [3.038, 4.137, 20.19], [9.181, 7.747, 24.529], [6.787, 5.994, 22.525], [1.92, 2.54, 20.461], [5.744, 4.172, 20.803], [6.784, 9.497, 22.519], [1.565, 5.909, 20.365], [0.176, 0.785, 20.823], [3.28, 6.669, 19.745], [5.645, 7.713, 20.973], [6.788, 2.504, 22.523], [9.675, 2.488, 17.305], [9.597, 4.381, 18.707], [1.536, 5.991, 22.525], [2.786, 2.491, 24.111], [6.74, 7.748, 24.478], [6.471, 9.472, 20.272], [7.456, 8.099, 19.111], [8.035, 9.494, 24.103], [4.256, 9.49, 22.717], [0.122, 0.745, 23.003], [8.036, 2.493, 24.107], [0.733, 7.028, 15.132], [8.036, 5.994, 24.11], [2.785, 5.989, 24.112], [0.121, 7.744, 23.004], [3.929, 7.741, 24.535], [3.671, 0.348, 18.218], [3.934, 4.239, 24.537], [5.235, 0.356, 16.917], [5.37, 7.741, 23.007], [0.666, 7.748, 20.837], [4.258, 5.992, 22.724], [7.348, 6.772, 17.643], [1.488, 7.741, 24.48], [0.125, 4.244, 23.007], [0.457, 5.788, 18.728], [1.317, 9.59, 20.27], [9.18, 0.742, 24.528], [9.507, 9.495, 22.712], [7.808, 0.473, 19.699], [3.928, 0.736, 24.53], [1.538, 2.501, 22.524], [5.675, 7.732, 16.863], [8.646, 2.879, 19.824], [8.195, 5.601, 19.561], [4.071, 7.608, 18.255], [5.375, 4.244, 23.011], [0.744, 4.709, 16.005], [9.59, 1.148, 19.073], [2.198, 0.405, 16.815], [4.261, 2.494, 22.724], [1.534, 9.492, 22.521], [9.184, 4.242, 24.531], [5.37, 0.742, 23.005], [8.234, 0.566, 16.555], [4.327, 4.107, 18.545], [1.491, 4.244, 24.485], [4.922, 9.334, 19.023], [9.508, 5.994, 22.721], [6.779, 9.456, 15.939], [8.501, 5.108, 17.111], [9.379, 5.701, 15.199], [1.954, 0.999, 13.525], [6.708, 4.371, 12.298], [5.892, 8.282, 10.744], [6.198, 2.174, 16.216], [8.921, 1.481, 11.352], [3.342, 2.334, 18.264], [6.376, 0.473, 14.44], [1.634, 2.641, 16.781], [4.523, 1.402, 12.908], [2.716, 1.339, 10.225], [8.286, 7.633, 16.109], [1.106, 8.998, 16.863], [0.446, 4.206, 20.904], [5.981, 2.794, 18.518], [4.95, 3.987, 16.376], [8.109, 2.878, 15.23], [2.735, 4.716, 17.404]]}, "structure_after_r2SCAN": {"cell_angstrom": [10.5, 10.5, 30.0], "elements": "O O Si O O Si O Si Si O O O Si O O O O O O O O O O Si O O O O O Si Si O Si Si O O O O Si O O O O Si Si O Si Si Si O O Si Si O Si O O O Si O O O Si O Si O O Si O O O Si O O Hf O O O Hf O Hf O O O O O O Hf O O Hf O O O O O Hf O Hf O Hf O Hf O Hf Hf O Hf Hf Hf O Hf O O Hf O O Hf O Hf O Hf O O O O O O O O Hf Hf O Hf O O O O Hf O Hf O O O Sm O Sm O Sm Dy Dy Dy O O Dy O O O Sm O O O O O", "tags": "10111001000001111011110001100110010111100010001010000010110100100001101012122121121112211211112112221122221222212121212211221221111211122221121211111111111111111111", "positions_angstrom": [[9.226, 4.996, 12.761], [4.267, 9.809, 9.071], [1.894, 2.522, 10.699], [11.106, 1.08, 14.956], [1.044, 9.08, 14.417], [1.011, 0.326, 7.024], [6.202, 9.382, 7.151], [4.825, 3.611, 14.786], [4.406, 6.244, 7.493], [1.91, 1.123, 5.922], [3.037, 5.492, 7.883], [6.726, 3.792, 5.463], [10.164, 8.204, 6.911], [1.292, 6.734, 10.07], [10.231, -0.084, 12.692], [2.772, 2.846, 12.092], [7.487, 1.351, 12.045], [7.624, 4.59, 7.881], [9.648, 7.546, 13.194], [5.982, 3.628, 13.718], [3.88, 7.251, 10.846], [0.408, 2.068, 11.064], [8.337, 10.475, 8.141], [10.288, 6.881, 9.453], [7.386, 8.302, 9.19], [1.964, 3.781, 9.656], [6.364, 9.461, 11.801], [5.408, 3.419, 7.745], [9.9, 5.67, 8.447], [2.781, 10.262, 9.588], [9.616, 1.306, 15.652], [10.489, 1.35, 7.729], [3.357, 1.663, 6.449], [2.345, 7.6, 10.957], [8.288, 2.269, 6.81], [3.024, 6.469, 16.696], [2.137, 9.205, 10.62], [3.849, 4.891, 14.873], [8.826, 6.503, 12.212], [9.252, 4.658, 5.959], [2.946, 2.609, 7.73], [0.332, 9.541, 6.298], [1.772, 7.438, 12.495], [2.288, 4.052, 8.059], [7.985, 3.82, 6.491], [8.599, 2.178, 9.445], [6.296, 0.343, 12.565], [4.647, 9.438, 7.53], [0.713, 7.641, 13.652], [0.233, 6.815, 6.276], [1.908, 10.267, 8.248], [6.268, 4.406, 8.734], [8.918, 1.454, 8.048], [4.84, 5.424, 6.127], [3.482, 1.689, 12.974], [10.433, 8.205, 8.525], [6.134, 5.173, 18.387], [6.378, 4.059, 10.264], [7.622, 9.087, 7.805], [9.278, 6.873, 10.698], [4.16, 0.255, 6.677], [5.475, 5.844, 8.701], [0.942, 0.064, 13.669], [4.175, 7.852, 7.283], [10.364, 5.351, 6.915], [8.543, 8.26, 6.752], [1.026, 4.237, 7.058], [2.788, 4.952, 16.124], [7.225, 6.568, 12.261], [4.233, 2.712, 5.533], [3.786, 2.304, 14.513], [5.255, 3.833, 6.148], [1.32, 1.888, 18.656], [7.37, -0.005, 24.246], [7.376, 1.586, 20.085], [7.373, 3.494, 24.256], [2.119, -0.007, 24.246], [0.569, 9.175, 18.452], [3.414, 8.735, 23.877], [3.079, 8.342, 18.375], [7.133, 5.269, 20.234], [10.14, 1.743, 22.487], [6.177, 0.046, 20.662], [3.292, -0.11, 19.955], [3.638, 3.427, 20.005], [9.812, 6.995, 24.298], [7.418, 5.241, 22.294], [2.537, 1.806, 20.209], [6.332, 3.427, 20.549], [7.415, 8.744, 22.289], [2.19, 5.165, 20.147], [0.784, 0.059, 20.617], [3.885, 5.977, 19.56], [6.255, 6.993, 20.756], [7.419, 1.751, 22.292], [10.094, 1.776, 17.151], [10.148, 3.698, 18.601], [2.167, 5.239, 22.294], [3.417, 1.738, 23.88], [7.371, 6.996, 24.248], [7.06, 8.74, 20.031], [8.042, 7.347, 18.906], [8.666, 8.741, 23.873], [4.887, 8.737, 22.487], [0.753, -0.008, 22.773], [8.667, 1.741, 23.877], [0.939, 6.654, 14.911], [8.667, 5.242, 23.879], [3.416, 5.236, 23.882], [0.752, 6.992, 22.773], [4.56, 6.989, 24.304], [4.252, -0.361, 17.987], [4.565, 3.487, 24.306], [5.831, -0.355, 16.693], [6.001, 6.989, 22.776], [1.279, 7.008, 20.616], [4.889, 5.239, 22.494], [7.855, 6.139, 17.375], [2.119, 6.988, 24.249], [0.756, 3.492, 22.777], [1.072, 5.036, 18.522], [1.903, 8.854, 20.031], [9.811, -0.011, 24.298], [10.138, 8.743, 22.481], [8.38, -0.252, 19.411], [4.559, -0.016, 24.3], [2.169, 1.748, 22.293], [6.157, 7.063, 16.614], [9.263, 2.135, 19.712], [8.873, 4.873, 19.573], [4.619, 6.911, 18.046], [6.006, 3.491, 22.78], [1.432, 4.108, 15.768], [10.19, 0.455, 18.902], [2.765, -0.234, 16.618], [4.892, 1.741, 22.493], [2.165, 8.74, 22.29], [9.815, 3.49, 24.3], [6.001, -0.011, 22.774], [8.706, -0.019, 15.924], [5.003, 3.351, 18.395], [2.122, 3.491, 24.255], [5.489, 8.612, 18.821], [10.139, 5.242, 22.49], [7.196, 8.746, 15.375], [9.042, 4.475, 17.036], [9.918, 4.924, 14.996], [2.437, 0.47, 13.238], [7.418, 3.64, 12.068], [6.022, 7.632, 10.708], [6.788, 1.483, 15.924], [9.278, 0.699, 10.887], [3.932, 1.611, 18.146], [6.516, 0.126, 14.167], [2.23, 1.964, 16.594], [4.86, 1.117, 12.389], [2.79, 1.234, 10.201], [8.73, 6.955, 15.837], [1.573, 8.288, 16.605], [1.054, 3.455, 20.672], [6.607, 2.035, 18.3], [5.528, 3.257, 16.228], [8.736, 2.464, 14.979], [3.371, 3.964, 17.292]]}, "notes_on_the_results": {"known_limit": "Where our DFT code holds a lanthanide's 4f shell in the core, it uses pslibrary's PAW files with an added f projector. That projector was set by agreement with VASP, so a repeat in VASP isn't wholly independent. "}, "run_times": ["melt and quench of 2 cells with the learned potential PET-MAD, 64 runs (164 atoms): 3,714 to 6,602 s each on 4 vCPUs (AMD EPYC).", "r²SCAN relaxation in our DFT code, 128 runs (164 atoms): 125 to 1,239 s each on 16 vCPUs (AMD EPYC, Intel Xeon).", "HSE06 single point in our DFT code, 4 runs (164 atoms): 522 to 854 s each on 16 vCPUs (AMD EPYC, Intel Xeon)."]}